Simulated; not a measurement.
{"formula": "NaAgMoO4", "space_group": "Pnma", "property": "spin–orbit splittings at the band edges", "method": {"name": "r²SCAN with spin–orbit coupling", "program": "dft", "known_error": "In our tests on 11 semiconductors with no atom heavier than tellurium, r²SCAN's split-off energies were typically 5% under the measured ones (in Carrier and Wei, arXiv:cond-mat/0403409), while its gaps are usually too narrow, and its spin splittings have had only one test against measurement (Sakano et al., arXiv:1205.3005)."}, "notes": ["The bands, and so the gap, were made self-consistent with spin–orbit coupling, with no atom moved.", "The crystal has an inversion, which with time reversal keeps every level twofold, so no band's spins are split.", "Coordinates of k are in the reciprocal axes of the conventional cell.", "The remaining notes are on the crystal's structure and ground state.", "r²SCAN puts Cu's and Ag's filled d levels too high, so such a compound's gap is typically 0.8 to 1.5 eV too narrow, and can close."], "values": {"r²SCAN_gap_without_the_coupling_eV": 2.77, "r²SCAN_gap_with_the_coupling_eV": 2.74, "valence_top_at": "near k = (0.03, 0.49, 0.47)", "conduction_bottom_at": "Γ", "valence_spin_splitting_meV": 0, "valence_spin_splitting_coefficient_α_eV_Å": 0, "conduction_spin_splitting_meV": 0, "conduction_spin_splitting_coefficient_α_eV_Å": 0}, "structure": {"cell": {"a": 10.315, "b": 7.08, "c": 5.582}, "sites": [["Na", "4a", 0, 0, 0], ["Ag", "4c", 0.1355, 0.25, 0.4987], ["Mo", "4c", 0.3165, 0.25, 0.0143], ["O", "4c", 0.1458, 0.25, 0.0706], ["O", "4c", 0.3561, 0.25, 0.7057], ["O", "8d", 0.1163, 0.5471, 0.6515]], "relaxed_in": "r²SCAN", "starting_structure": "a calculated one from the Open Quantum Materials Database"}, "ground_state": {"method": "r²SCAN", "program": "dft", "energy_above_hull_meV_per_atom": 3, "magnetic_order": "none"}, "notes_on_the_results": {"notes": ["Without the coupling, neither edge is a threefold level that lies clear of the other bands, so no split-off energy is given."]}, "run_times": {"this_property": ["r²SCAN+SOC single point with band energies (28 atoms, 24 k-points, with a search for the band edges over many further k-points): 29 s on 16 vCPUs (AMD EPYC)."]}}